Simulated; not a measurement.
{"property": "binding energies and charge levels of a defect pair", "host": "β-Si₃N₄", "formula": "Si3N4", "space_group": "P6_3/m", "defect": "C on a site of N next to Ti on a site of Si", "symbol": "C_N–Ti_Si", "method": "The defects' values and the gaps are calculated by DFT, and not measured. The main ones are the hybrid HSE06's, with PBE0's and r²SCAN's beside them where those were obtained. The program is the DFT code, a plane-wave PAW code, at 420 eV, with one mean-value k-point in each supercell. In every functional the cell is held at r²SCAN's lattice, and the host's sites and the distances between them are r²SCAN's. At each charge r²SCAN relaxed many starts in the small cell (sites, bonds made or broken, spins and random moves), and the best of those in the main cell. HSE06 then relaxed the best few at the charges that might be stable, with further starts where a carrier might settle on one atom. PBE0, whose gap is wider, relaxed HSE06's lowest states again. Charged cells have Kumagai and Oba's correction (Phys. Rev. B 89, 195205), by our own code, with the static permittivity. Band edges are the perfect crystal's in the same functional, a hybrid's from a coarse mesh plus r²SCAN's change to a fine one, and they aren't shifted to the measured gap. As a check of the size, r²SCAN's lowest structures were relaxed again in the large cell. There is no spin–orbit coupling, dispersion term or vibrational energy. Each run's spin is collinear and fixed. Open shells with no net spin were tried only on dangling bonds in a covalent crystal, or where some moments had turned over by themselves. Holes on separate anions were mostly tried only with parallel spins, so their net spin is undecided.", "known_error": "Against 60 measured levels of pairs, most of them in Si and none a deep one in an oxide, this method's HSE06 missed by 0.09 eV on average and by at most 0.42, so close levels or spins may be in the wrong order, and 14 of the 60 came out metastable or at or beyond a band's edge. Against 18 measured binding energies HSE06 missed by 0.21 eV on average and by at most 0.74, nearly always binding too strongly. Other functionals' values weren't checked against measurements. Levels in wide-gap oxides and nitrides are probably less sure, since they move with the share of exact exchange. The large cell moved about 95% of r²SCAN's levels and bindings by 0.09 eV or less, though it tends to move a layered host's further. Searching 61 defects again, with three times the random moves, found a lower state in HSE06 for 5 of them, by 0.2 to 0.5 eV, and at 7 of 183 stable charges.", "definitions": "The two parts are nearest neighbours of their kinds of site, and an interstitial lies beside its partner or on an atom beside it. A binding energy is the separate parts' energy less the pair's, so it's positive where they attract. At a fixed charge the parts share it in the cheapest way that their counted states allow, which may leave a hole (h⁺) or an electron (e⁻) to the crystal. At a given Fermi level each has its own stable charge, and electrons come and go at that level. A neutral defect is the lowest of its neutral state and its charged ones with their carriers given to the crystal, at the band's edge or self-trapped. Each charge has the lowest sites, shape and spin that were found for it, so a level may join states on unlike sites. Levels are thermodynamic. Stable charges, structures and unlabelled values are HSE06's. A level at or just beyond an edge is of a localised state, and may lie inside the real gap, above all where HSE06's is too narrow. Another functional's values are for the same charges, from its own valence band, and may lie outside its own gap. They're left out where no such state was obtained in it, or its lowest isn't counted. A state isn't counted if a carrier has over 30% of its weight spread on the far half of the atoms, so shallow, hydrogen-like levels are missing, and such a donor or acceptor shows as charged across the gap. Nor is one in which the host breaks down at an extreme charge, by joining its anions with more holes than the parts bring or by further atoms leaving their sites, though most that have a milder charge's shape do count, as do most pairs with v_O at +2. Such states weren't searched in full. A state's energy is its cell's less the perfect cell's, with its electrons exchanged at the valence band's top and no reservoir for its atoms. Its nearest atoms are in Å from its middle. An atom's moment is the spin in its share of the cell, which can be a neighbour's dangling bond's. A small v is a vacancy.", "notes_with_values_in_HSE06_unless_they_name_another_method": [], "band_gap_eV": {"HSE06": 5.78, "PBE0": 6.54, "r2SCAN": 4.99}, "binding_energies": {"at_fixed_charge": [{"reaction": "C_N(+1) + Ti_Si(0) → C_N–Ti_Si(+1)", "binding_eV": {"HSE06": -0.26, "PBE0": -0.27, "r2SCAN": -0.27, "r2SCAN_in_the_large_cell": -0.25}}, {"reaction": "C_N(0) + Ti_Si(0) → C_N–Ti_Si(0)", "binding_eV": {"HSE06": -0.39, "PBE0": -0.39, "r2SCAN": -0.4, "r2SCAN_in_the_large_cell": -0.41}}, {"reaction": "C_N(-1) + Ti_Si(0) → C_N–Ti_Si(-1)", "binding_eV": {"HSE06": 0.05, "PBE0": 0.05, "r2SCAN": 0.05, "r2SCAN_in_the_large_cell": 0.03}}, {"reaction": "C_N(-1) + Ti_Si(-1) → C_N–Ti_Si(-2)", "binding_eV": {"HSE06": -1.17, "PBE0": -1.18, "r2SCAN": -1.06, "r2SCAN_in_the_large_cell": -1.08}}], "by_fermi_level_in_HSE06": [{"fermi_level": "the valence band's top", "reaction": "C_N(+1) + Ti_Si(0) → C_N–Ti_Si(+1)", "binding_eV": {"HSE06": -0.26}}, {"fermi_level": "mid-gap", "reaction": "C_N(-1) + Ti_Si(0) → C_N–Ti_Si(-1)", "binding_eV": {"HSE06": 0.05}}, {"fermi_level": "the conduction band's bottom", "reaction": "C_N(-1) + Ti_Si(-2) → C_N–Ti_Si(-2) + e⁻", "binding_eV": {"HSE06": -1.55}}], "between_neutral_defects_in_HSE06": {"binding_eV": {"HSE06": -0.39}, "with_their_carriers_in_the_crystal": []}, "further_apart_in_r2SCAN": {"charge": -1, "about": "Some pairings beyond nearest neighbours, on the nearest pair's kinds of site, each relaxed once at its spin, with no search. A negative energy means that it's bound more strongly.", "pairings": [{"sites_apart_Å": 3.11, "energy_above_the_nearest_pair_eV": {"r2SCAN": -0.45}}, {"sites_apart_Å": 3.3, "energy_above_the_nearest_pair_eV": {"r2SCAN": -0.22}}, {"sites_apart_Å": 3.38, "energy_above_the_nearest_pair_eV": {"r2SCAN": 0.0}}, {"sites_apart_Å": 3.58, "energy_above_the_nearest_pair_eV": {"r2SCAN": 0.03}}]}}, "stable_charges_in_HSE06": [1, 0, -1, -2], "charge_transition_levels": [{"transition": "(+1/0)", "above_valence_band_eV": {"HSE06": 1.25, "PBE0": 1.62, "r2SCAN": 0.44, "r2SCAN_in_the_large_cell": 0.47}, "below_conduction_band_in_HSE06_eV": 4.53}, {"transition": "(0/-1)", "above_valence_band_eV": {"HSE06": 1.62, "PBE0": 2.0, "r2SCAN": 1.05, "r2SCAN_in_the_large_cell": 1.07}, "below_conduction_band_in_HSE06_eV": 4.16}, {"transition": "(-1/-2)", "above_valence_band_eV": {"HSE06": 4.83, "PBE0": 5.21, "r2SCAN": 4.33, "r2SCAN_in_the_large_cell": 4.35}, "below_conduction_band_in_HSE06_eV": 0.95}], "parts_alone": {"C_N": {"stable_charges_in_HSE06": [1, 0, -1], "charge_transition_levels": [{"transition": "(+1/0)", "above_valence_band_eV": {"HSE06": 1.13, "PBE0": 1.5, "r2SCAN": 0.3, "r2SCAN_in_the_large_cell": 0.31}, "below_conduction_band_in_HSE06_eV": 4.65}, {"transition": "(0/-1)", "above_valence_band_eV": {"HSE06": 2.06, "PBE0": 2.44, "r2SCAN": 1.51, "r2SCAN_in_the_large_cell": 1.52}, "below_conduction_band_in_HSE06_eV": 3.72}]}, "Ti_Si": {"stable_charges_in_HSE06": [0, -1, -2], "charge_transition_levels": [{"transition": "(0/-1)", "above_valence_band_eV": {"HSE06": 3.6, "PBE0": 3.98, "r2SCAN": 3.22, "r2SCAN_in_the_large_cell": 3.24}, "below_conduction_band_in_HSE06_eV": 2.18}, {"transition": "(-1/-2)", "above_valence_band_eV": {"HSE06": 5.4, "PBE0": 5.79, "r2SCAN": 4.75, "r2SCAN_in_the_large_cell": 4.78}, "below_conduction_band_in_HSE06_eV": 0.38}]}}, "states": [{"method": "HSE06", "charge": 3, "stable_for_fermi_levels_eV": null, "net_spin_μB": 0, "structure": "One C lies 0.94 Å from a 3-fold site of N, with 1 N at 1.32 Å, 2 Si at 1.96 to 1.97 Å and 1 Ti at 2.27 Å. One Ti lies on a 4-fold site of Si, with 3 N at 1.82 to 1.87 Å and 1 C at 2.27 Å. Those two atoms are 2.27 Å apart. Of the host's other atoms, these have drawn apart: Si–N from 1.73 to 3.01 Å.", "energy_eV": {"HSE06": -1725.775}, "of_which_Kumagai_Oba_correction_eV": 2.05}, {"method": "HSE06", "charge": 2, "stable_for_fermi_levels_eV": null, "net_spin_μB": 1, "structure": "One C lies 0.87 Å from a 3-fold site of N, with 1 N at 1.52 Å, 2 Si at 1.94 to 1.95 Å and 1 Ti at 2.17 Å. One Ti lies on a 4-fold site of Si, with 3 N at 1.83 to 1.86 Å and 1 C at 2.17 Å. Those two atoms are 2.17 Å apart. Its largest moments, in μB, are 0.55 on C and 0.12 on Ti.", "energy_eV": {"HSE06": -1726.558}, "of_which_Kumagai_Oba_correction_eV": 0.968}, {"method": "HSE06", "charge": 1, "stable_for_fermi_levels_eV": [0.0, 1.25], "net_spin_μB": 0, "structure": "One C lies 0.74 Å from a 3-fold site of N, with 1 N at 1.64 Å, 2 Si at 1.89 Å and 1 Ti at 2.06 Å. One Ti lies on a 4-fold site of Si, with 3 N at 1.84 to 1.87 Å and 1 C at 2.06 Å. Those two atoms are 2.06 Å apart.", "energy_eV": {"HSE06": -1726.974}, "of_which_Kumagai_Oba_correction_eV": 0.275, "nearest_atoms": ["C 0.75 -0.60 0.37", "Ti -0.75 0.60 -0.37", "N 0.71 -0.57 2.00", "N -0.79 1.58 1.19", "N -2.20 -0.56 -0.37", "N -0.70 1.56 -1.97", "Si 0.49 -2.36 -0.27", "Si 2.36 0.18 -0.27"], "next_state_found": {"method": "HSE06", "higher_by_eV": {"HSE06": 1.44}, "net_spin_μB": 2, "structure": "One C lies on a 3-fold site of N, with 2 Si at 1.81 Å and 1 Ti at 1.97 Å. One Ti lies on a 4-fold site of Si, with 4 N at 1.85 to 2.77 Å and 1 C at 1.97 Å. Those two atoms are 1.97 Å apart. Its largest moments, in μB, are 0.72 on C and 0.56 on N."}}, {"method": "HSE06", "charge": 0, "stable_for_fermi_levels_eV": [1.25, 1.62], "net_spin_μB": 1, "structure": "One C lies on a 3-fold site of N, with 2 Si at 1.81 Å and 1 Ti at 1.98 Å. One Ti lies on a 4-fold site of Si, with 4 N at 1.86 to 2.76 Å and 1 C at 1.98 Å. Those two atoms are 1.98 Å apart. Its largest moments, in μB, are 0.73 on C.", "energy_eV": {"HSE06": -1725.725}, "of_which_Kumagai_Oba_correction_eV": 0, "nearest_atoms": ["C -0.12 0.98 0.00", "Ti 0.12 -0.98 0.00", "Si -0.13 1.96 1.52", "Si -0.13 1.96 -1.52", "N -1.67 -1.48 0.00", "N 1.00 -1.25 1.63", "N 1.00 -1.25 -1.63"], "next_state_found": {"method": "HSE06", "higher_by_eV": {"HSE06": 0.17}, "net_spin_μB": 1, "structure": "One C lies on a 3-fold site of N, with 2 Si at 1.79 to 1.80 Å and 1 Ti at 1.94 Å. One Ti lies on a 4-fold site of Si, with 3 N at 1.86 to 1.87 Å and 1 C at 1.94 Å. Those two atoms are 1.94 Å apart. Its largest moments, in μB, are 0.72 on C."}}, {"method": "HSE06", "charge": -1, "stable_for_fermi_levels_eV": [1.62, 4.83], "net_spin_μB": 0, "structure": "One C lies on a 3-fold site of N, with 2 Si at 1.75 Å and 1 Ti at 1.85 Å. One Ti lies on a 4-fold site of Si, with 1 C at 1.85 Å and 3 N at 1.90 Å. Those two atoms are 1.85 Å apart.", "energy_eV": {"HSE06": -1724.107}, "of_which_Kumagai_Oba_correction_eV": 0.152, "nearest_atoms": ["C -0.13 0.91 0.00", "Ti 0.13 -0.91 0.00", "Si -0.14 1.86 1.48", "Si -0.14 1.86 -1.48", "N 0.98 -1.35 1.65", "N 0.98 -1.35 -1.65", "N -1.66 -1.56 0.00"], "next_state_found": {"method": "HSE06", "higher_by_eV": {"HSE06": 0.22}, "net_spin_μB": 0, "structure": "One C lies on a 3-fold site of N, with 2 Si at 1.74 Å and 1 Ti at 1.84 Å. One Ti lies on a 4-fold site of Si, with 1 C at 1.84 Å and 3 N at 1.90 Å. Those two atoms are 1.84 Å apart."}}, {"method": "HSE06", "charge": -2, "stable_for_fermi_levels_eV": [4.83, 5.77], "net_spin_μB": 1, "structure": "One C lies on a 3-fold site of N, with 2 Si at 1.72 Å and 1 Ti at 1.94 Å. One Ti lies on a 4-fold site of Si, with 1 C at 1.94 Å and 3 N at 1.95 Å. Those two atoms are 1.94 Å apart. Its largest moments, in μB, are 0.74 on Ti.", "energy_eV": {"HSE06": -1719.281}, "of_which_Kumagai_Oba_correction_eV": 0.723, "nearest_atoms": ["C -0.13 0.96 0.00", "Ti 0.13 -0.96 0.00", "Si -0.16 1.90 -1.44", "Si -0.16 1.91 1.45", "N -1.74 -1.52 -0.01", "N 0.95 -1.31 1.73", "N 0.95 -1.31 -1.73"], "next_state_found": {"method": "HSE06", "higher_by_eV": {"HSE06": 0.24}, "net_spin_μB": 1, "structure": "One C lies 0.31 Å from a 3-fold site of N, with 3 Si at 1.79 to 1.92 Å and 1 Ti at 2.10 Å. One Ti lies 0.41 Å from a 4-fold site of Si, with 4 N at 1.91 to 2.72 Å and 1 C at 2.10 Å. Those two atoms are 2.10 Å apart. Of the host's other atoms, these have drawn apart: N–Si from 1.73 to 2.67 Å. Its largest moments, in μB, are 0.81 on Ti."}}, {"method": "HSE06", "charge": -3, "stable_for_fermi_levels_eV": null, "net_spin_μB": 0, "structure": "One C lies on a 3-fold site of N, with 2 Si at 1.74 Å and 1 Ti at 1.97 Å. One Ti lies 0.35 Å from a 4-fold site of Si, with 3 N at 1.93 to 1.97 Å and 1 C at 1.97 Å. Those two atoms are 1.97 Å apart.", "energy_eV": {"HSE06": -1713.509}, "of_which_Kumagai_Oba_correction_eV": 1.64}, {"method": "HSE06", "charge": -4, "stable_for_fermi_levels_eV": null, "net_spin_μB": 1, "structure": "One C lies 0.31 Å from a 3-fold site of N, with 3 Si at 1.78 to 1.88 Å and 1 Ti at 2.18 Å. One Ti lies 0.49 Å from a 4-fold site of Si, with 3 N at 1.93 to 2.02 Å and 1 C at 2.18 Å. Those two atoms are 2.18 Å apart. Of the host's other atoms, these have drawn apart: N–Si from 1.73 to 2.72 Å. Its largest moments, in μB, are 0.75 on Ti.", "energy_eV": {"HSE06": -1707.234}, "of_which_Kumagai_Oba_correction_eV": 2.866}, {"method": "HSE06", "charge": -5, "stable_for_fermi_levels_eV": null, "net_spin_μB": 0, "structure": "One C lies 0.35 Å from a 3-fold site of N, with 3 Si at 1.78 to 1.86 Å and 1 Ti at 2.28 Å. One Ti lies 0.59 Å from a 4-fold site of Si, with 4 N at 1.97 to 2.77 Å, 1 C at 2.28 Å and 2 Si at 2.50 to 2.51 Å. Those two atoms are 2.28 Å apart. Of the host's other atoms, these have drawn together: Si–Si from 3.00 to 2.41 Å. Of the host's other atoms, these have drawn apart: Si–N from 1.73 to 2.62 Å and N–Si from 1.73 to 2.72 Å.", "energy_eV": {"HSE06": -1700.716}, "of_which_Kumagai_Oba_correction_eV": 4.621}], "search": {"charges_tried": [-5, -4, -3, -2, -1, 0, 1, 2, 3], "r2SCAN_relaxations_in_the_small_cell": 478, "r2SCAN_relaxations_in_the_main_cell": 50, "HSE06_relaxations": 28}, "host_crystal": {"lattice": "relaxed in r²SCAN", "primitive_cell_Å": ["0.0000 0.0000 -2.9056", "3.8027 -6.5865 0.0000", "-7.6055 0.0000 0.0000"], "atoms_Å": ["Si -4.0126 -3.9121 -2.1792", "Si 0.2099 -2.6744 -0.7264", "Si 1.3817 -5.4311 -0.7264", "Si -5.1844 -1.1554 -2.1792", "Si -2.2112 -1.5190 -2.1792", "Si -1.5916 -5.0676 -0.7264", "N -3.8027 -2.1955 -2.1792", "N 0.0000 -4.3910 -0.7264", "N -2.4278 -4.6168 -2.1792", "N -1.3750 -1.9697 -0.7264", "N -4.8211 -4.4109 -0.7264", "N 1.0184 -2.1756 -2.1792", "N 1.4094 -6.3806 -2.1792", "N -5.2121 -0.2059 -0.7264"], "static_permittivity_in_r2SCAN_xx_yy_zz": [7.7, 7.7, 7.7], "supercells": {"small": {"atoms": 84, "nearest_image_Å": 9.6}, "main": {"atoms": 168, "nearest_image_Å": 13.2, "matrix": [[0, 2, 1], [0, 1, -1], [-4, -1, 0]], "k_point": [0.105, -0.188, -0.292]}, "large": {"atoms": 336, "nearest_image_Å": 16.3}}}, "run_times": ["search of many r²SCAN relaxations, four at a time, in the small cell, 12 runs (84 atoms): 371 to 1,150 s each on 16 vCPUs (AMD EPYC, Intel Xeon).", "r²SCAN relaxation, in the main cell, 55 runs: 46 to 330 s each on 8 vCPUs (AMD EPYC, Intel Xeon).", "HSE06 band edges, in the primitive cell (14 atoms): 13 s on 32 vCPUs (AMD EPYC).", "r²SCAN band edges, in the primitive cell, 2 runs (14 atoms): 4 to 16 s each on 32 vCPUs (AMD EPYC).", "HSE06 relaxation, in the main cell, 29 runs: 5 to 16 s each on one H100.", "r²SCAN relaxation, in the large cell: 35 s on 32 vCPUs (AMD EPYC).", "r²SCAN relaxation, in the large cell, 5 runs: 5 to 8 s each on one H100.", "PBE0 relaxation, in the main cell, 6 runs: 5 to 8 s each on one H100.", "PBE0 band edges, in the primitive cell (14 atoms): 11 s on 32 vCPUs (AMD EPYC)."]}